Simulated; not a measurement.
{"formula": "La4Pt2Au5", "space_group": "P2/m", "property": "Bader charges", "method": {"name": "r²SCAN, with Bader's analysis of the density", "program": "our DFT code", "known_error": "In our tests on over 100 crystals, our DFT code's and VASP's mean charges of an element differed by 0.01 e in the median, and by about 0.3 e at most, in perchlorates, where our DFT code's match a calculation with all the electrons."}, "notes": ["Sites are numbered by element in the order of the structure's list, and are given only where an element's atoms differ by 0.05 e or more.", "A Bader charge is not an oxidation state: in a salt it's usually smaller, and in an alloy it also counts how the atoms share the space.", "Our own script averages the atoms' charges, and gives any maximum of the density on a bond between two like atoms of a non-metal or metalloid to those atoms.", "Electrons between the atoms, as in an electride, count as an atom's unless the density has a maximum there.", "The values leave out spin–orbit coupling."], "structure": {"cell": {"a": 7.502, "b": 3.947, "c": 9.174, "beta": 91.36}, "sites": [["La", "2m", 0.2572, 0, 0.6029], ["La", "2m", 0.2841, 0, 0.1456], ["Pt", "2n", 0.4386, 0.5, 0.358], ["Au", "1b", 0, 0.5, 0], ["Au", "2n", 0.0636, 0.5, 0.3508], ["Au", "2n", 0.3459, 0.5, 0.8823]], "relaxed_in": "r²SCAN", "starting_structure": "a calculated one from the Alexandria database"}, "values": {"mean_charges_e": {"La": 1.64, "Pt": -1.16, "Au": -0.85}, "charges_of_unlike_sites_e": {"Au1": -0.72, "Au2": -0.93, "Au3": -0.83}, "mean_basin_volumes_Å3": {"La": 21.3, "Pt": 24.4, "Au": 27.6}}, "ground_state": {"method": "r²SCAN", "program": "our DFT code", "energy_above_hull_meV_per_atom": 28, "magnetic_order": "none"}, "run_times": {"this_property": ["Our DFT code, r²SCAN single point with Bader charges (11 atoms, 320 k-points): 21 s on 16 vCPUs (AMD EPYC)."]}}